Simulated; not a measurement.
{"series": "Core levels of the products of the adsorption of SiCl4 on hydroxylated HfO₂", "what_changes": "its form and face", "about": "These values are gathered from the members' own records, and the series may have further members that aren't given here. A pair of members is compared in the methods that have both. The methods disagree on it if two put it in opposite orders, each by more than any stated margin, and it's otherwise too close to tell if one is within that margin. Signs are counted likewise. A percentage is null where the mean size is within the margin. Agreement between methods doesn't show that they're right.", "quantities": [{"quantity": "Si 2p3/2 binding energy from the clean face's vacuum level, in eV", "methods_and_checks": ["Plane-wave PAW DFT in VASP 6.6.1, as the difference of total energies with and without a core hole, corrected on a surface for the hole's periodic images. Each functional takes the same structure, which r²SCAN+rVV10 in our DFT code relaxed, mostly from a learned potential's proposal. Each element's binding energies are tied to one measured line, so the functionals' agreement on their size shows little, and it's their changes between members that test them. The runs have a frozen core, and on our test molecules r²SCAN's 2p shifts of Al, Si, P and S were on average 6 to 7% larger than all-electron PySCF's, by up to 0.6 eV, and some metals' were off by as large a share or more. A small shift whose initial- and final-state parts nearly cancel can be off by a larger one. A member with unlike atoms of an element gives the sort that its note names. Unless the quantity names an element, that atom can be of another element from one member to the next, as the one that binds comes first. Outside metals each face has its own zero, its vacuum level, so a change of binding energy between faces includes that of their potentials, and spectra wouldn't show it as it stands. Members can differ in their site and coverage, and their own records have the known errors."], "members": [{"member": "hydroxylated monoclinic HfO₂(-111), with 2.3 terminal OH and 2.3 bridging OH per nm²", "note": "2p3/2 of Si in Cl3Si, bonded to 3 Cl, and to 2 O of the surface; its sort is unchecked against measurements", "r²SCAN": 108.53, "HSE06": 108.64, "PBEsol": 108.26}, {"member": "amorphous HfO₂ with 6.7 OH per nm²", "note": "2p3/2 of Si in Cl3Si, bonded to 3 Cl, and to O of the surface; its sort is unchecked against measurements", "r²SCAN": 108.03, "HSE06": 108.12, "PBEsol": 107.77}], "agreement": {"margin": 0.1, "all methods": {"on_each_member's_sign": {"agree": 2, "disagree": 0}, "on_each_pair's_order": {"agree": 1, "disagree": 0}}, "HSE06 against r²SCAN": {"on_each_member's_sign": {"agree": 2, "disagree": 0}, "on_each_pair's_order": {"agree": 1, "disagree": 0}, "mean_difference": 0.1, "mean_absolute_difference_as_percent_of_the_mean_size": 0.1, "mean_absolute_difference_in_changes_between_members_as_percent_of_their_mean_size": 4.0}, "PBEsol against r²SCAN": {"on_each_member's_sign": {"agree": 2, "disagree": 0}, "on_each_pair's_order": {"agree": 1, "disagree": 0}, "mean_difference": -0.265, "mean_absolute_difference_as_percent_of_the_mean_size": 0.2, "mean_absolute_difference_in_changes_between_members_as_percent_of_their_mean_size": 2.0}}}, {"quantity": "shift from free SiCl4's Si bonded to 4 Cl, in eV", "methods_and_checks": ["Plane-wave PAW DFT in VASP 6.6.1, as the difference of total energies with and without a core hole, corrected on a surface for the hole's periodic images. Each functional takes the same structure, which r²SCAN+rVV10 in our DFT code relaxed, mostly from a learned potential's proposal. Each element's binding energies are tied to one measured line, so the functionals' agreement on their size shows little, and it's their changes between members that test them. The runs have a frozen core, and on our test molecules r²SCAN's 2p shifts of Al, Si, P and S were on average 6 to 7% larger than all-electron PySCF's, by up to 0.6 eV, and some metals' were off by as large a share or more. A small shift whose initial- and final-state parts nearly cancel can be off by a larger one. A member with unlike atoms of an element gives the sort that its note names. Unless the quantity names an element, that atom can be of another element from one member to the next, as the one that binds comes first. Outside metals each face has its own zero, its vacuum level, so a change of binding energy between faces includes that of their potentials, and spectra wouldn't show it as it stands. Members can differ in their site and coverage, and their own records have the known errors."], "members": [{"member": "hydroxylated monoclinic HfO₂(-111), with 2.3 terminal OH and 2.3 bridging OH per nm²", "note": "2p3/2 of Si in Cl3Si, bonded to 3 Cl, and to 2 O of the surface; counted from free SiCl4's Si bonded to 4 Cl; its sort is unchecked against measurements", "r²SCAN": -1.67, "HSE06": -1.63, "PBEsol": -1.73}, {"member": "amorphous HfO₂ with 6.7 OH per nm²", "note": "2p3/2 of Si in Cl3Si, bonded to 3 Cl, and to O of the surface; counted from free SiCl4's Si bonded to 4 Cl; its sort is unchecked against measurements", "r²SCAN": -2.17, "HSE06": -2.16, "PBEsol": -2.22}], "agreement": {"margin": 0.1, "all methods": {"on_each_member's_sign": {"agree": 2, "disagree": 0}, "on_each_pair's_order": {"agree": 1, "disagree": 0}}, "HSE06 against r²SCAN": {"on_each_member's_sign": {"agree": 2, "disagree": 0}, "on_each_pair's_order": {"agree": 1, "disagree": 0}, "mean_difference": 0.025, "mean_absolute_difference_as_percent_of_the_mean_size": 1.3, "mean_absolute_difference_in_changes_between_members_as_percent_of_their_mean_size": 6.0}, "PBEsol against r²SCAN": {"on_each_member's_sign": {"agree": 2, "disagree": 0}, "on_each_pair's_order": {"agree": 1, "disagree": 0}, "mean_difference": -0.055, "mean_absolute_difference_as_percent_of_the_mean_size": 2.9, "mean_absolute_difference_in_changes_between_members_as_percent_of_their_mean_size": 2.0}}}, {"quantity": "Cl 2p3/2 binding energy from the clean face's vacuum level, in eV", "methods_and_checks": ["Plane-wave PAW DFT in VASP 6.6.1, as the difference of total energies with and without a core hole, corrected on a surface for the hole's periodic images. Each functional takes the same structure, which r²SCAN+rVV10 in our DFT code relaxed, mostly from a learned potential's proposal. Each element's binding energies are tied to one measured line, so the functionals' agreement on their size shows little, and it's their changes between members that test them. The runs have a frozen core, and on our test molecules r²SCAN's 2p shifts of Al, Si, P and S were on average 6 to 7% larger than all-electron PySCF's, by up to 0.6 eV, and some metals' were off by as large a share or more. A small shift whose initial- and final-state parts nearly cancel can be off by a larger one. A member with unlike atoms of an element gives the sort that its note names. Unless the quantity names an element, that atom can be of another element from one member to the next, as the one that binds comes first. Outside metals each face has its own zero, its vacuum level, so a change of binding energy between faces includes that of their potentials, and spectra wouldn't show it as it stands. Members can differ in their site and coverage, and their own records have the known errors."], "members": [{"member": "hydroxylated monoclinic HfO₂(-111), with 2.3 terminal OH and 2.3 bridging OH per nm²", "note": "2p3/2 of Cl, bonded to Hf of the surface; its sort is unchecked against measurements", "r²SCAN": 202.73, "HSE06": 202.72, "PBEsol": 202.81}, {"member": "amorphous HfO₂ with 6.7 OH per nm²", "note": "2p3/2 of Cl, bonded to Hf of the surface; its sort is unchecked against measurements", "r²SCAN": 202.2, "HSE06": 202.2, "PBEsol": 202.23}], "agreement": {"margin": 0.1, "all methods": {"on_each_member's_sign": {"agree": 2, "disagree": 0}, "on_each_pair's_order": {"agree": 1, "disagree": 0}}, "HSE06 against r²SCAN": {"on_each_member's_sign": {"agree": 2, "disagree": 0}, "on_each_pair's_order": {"agree": 1, "disagree": 0}, "mean_difference": -0.005, "mean_absolute_difference_as_percent_of_the_mean_size": 0.0, "mean_absolute_difference_in_changes_between_members_as_percent_of_their_mean_size": 1.9}, "PBEsol against r²SCAN": {"on_each_member's_sign": {"agree": 2, "disagree": 0}, "on_each_pair's_order": {"agree": 1, "disagree": 0}, "mean_difference": 0.055, "mean_absolute_difference_as_percent_of_the_mean_size": 0.0, "mean_absolute_difference_in_changes_between_members_as_percent_of_their_mean_size": 9.4}}}, {"quantity": "shift from free SiCl4's Cl bonded to Si, in eV", "methods_and_checks": ["Plane-wave PAW DFT in VASP 6.6.1, as the difference of total energies with and without a core hole, corrected on a surface for the hole's periodic images. Each functional takes the same structure, which r²SCAN+rVV10 in our DFT code relaxed, mostly from a learned potential's proposal. Each element's binding energies are tied to one measured line, so the functionals' agreement on their size shows little, and it's their changes between members that test them. The runs have a frozen core, and on our test molecules r²SCAN's 2p shifts of Al, Si, P and S were on average 6 to 7% larger than all-electron PySCF's, by up to 0.6 eV, and some metals' were off by as large a share or more. A small shift whose initial- and final-state parts nearly cancel can be off by a larger one. A member with unlike atoms of an element gives the sort that its note names. Unless the quantity names an element, that atom can be of another element from one member to the next, as the one that binds comes first. Outside metals each face has its own zero, its vacuum level, so a change of binding energy between faces includes that of their potentials, and spectra wouldn't show it as it stands. Members can differ in their site and coverage, and their own records have the known errors."], "members": [{"member": "hydroxylated monoclinic HfO₂(-111), with 2.3 terminal OH and 2.3 bridging OH per nm²", "note": "2p3/2 of Cl, bonded to Hf of the surface; counted from free SiCl4's Cl bonded to Si; its sort is unchecked against measurements", "r²SCAN": -3.98, "HSE06": -4.0, "PBEsol": -3.89}, {"member": "amorphous HfO₂ with 6.7 OH per nm²", "note": "2p3/2 of Cl, bonded to Hf of the surface; counted from free SiCl4's Cl bonded to Si; its sort is unchecked against measurements", "r²SCAN": -4.51, "HSE06": -4.52, "PBEsol": -4.47}], "agreement": {"margin": 0.1, "all methods": {"on_each_member's_sign": {"agree": 2, "disagree": 0}, "on_each_pair's_order": {"agree": 1, "disagree": 0}}, "HSE06 against r²SCAN": {"on_each_member's_sign": {"agree": 2, "disagree": 0}, "on_each_pair's_order": {"agree": 1, "disagree": 0}, "mean_difference": -0.015, "mean_absolute_difference_as_percent_of_the_mean_size": 0.4, "mean_absolute_difference_in_changes_between_members_as_percent_of_their_mean_size": 1.9}, "PBEsol against r²SCAN": {"on_each_member's_sign": {"agree": 2, "disagree": 0}, "on_each_pair's_order": {"agree": 1, "disagree": 0}, "mean_difference": 0.065, "mean_absolute_difference_as_percent_of_the_mean_size": 1.5, "mean_absolute_difference_in_changes_between_members_as_percent_of_their_mean_size": 9.4}}}, {"quantity": "shift from the substrate's own line, of a surface atom that the species has changed, in eV", "methods_and_checks": ["Plane-wave PAW DFT in VASP 6.6.1, as the difference of total energies with and without a core hole, corrected on a surface for the hole's periodic images. Each functional takes the same structure, which r²SCAN+rVV10 in our DFT code relaxed, mostly from a learned potential's proposal. Each element's binding energies are tied to one measured line, so the functionals' agreement on their size shows little, and it's their changes between members that test them. The runs have a frozen core, and on our test molecules r²SCAN's 2p shifts of Al, Si, P and S were on average 6 to 7% larger than all-electron PySCF's, by up to 0.6 eV, and some metals' were off by as large a share or more. A small shift whose initial- and final-state parts nearly cancel can be off by a larger one. A member with unlike atoms of an element gives the sort that its note names. Unless the quantity names an element, that atom can be of another element from one member to the next, as the one that binds comes first. Outside metals each face has its own zero, its vacuum level, so a change of binding energy between faces includes that of their potentials, and spectra wouldn't show it as it stands. Members can differ in their site and coverage, and their own records have the known errors."], "members": [{"member": "hydroxylated monoclinic HfO₂(-111), with 2.3 terminal OH and 2.3 bridging OH per nm²", "note": "4f7/2 of surface Hf bonded to 6 O, and to Cl of the species; its sort is unchecked against measurements", "r²SCAN": 0.33, "HSE06": 0.35, "PBEsol": 0.3}, {"member": "amorphous HfO₂ with 6.7 OH per nm²", "note": "4f7/2 of surface Hf bonded to 6 O, and to Cl of the species; its sort is unchecked against measurements", "r²SCAN": 0.33, "HSE06": 0.35, "PBEsol": 0.3}], "agreement": {"margin": 0.1, "all methods": {"on_each_member's_sign": {"agree": 2, "disagree": 0}, "on_each_pair's_order": {"agree": 0, "disagree": 0, "too_close_to_tell": 1}}, "HSE06 against r²SCAN": {"on_each_member's_sign": {"agree": 2, "disagree": 0}, "on_each_pair's_order": {"agree": 0, "disagree": 0, "too_close_to_tell": 1}, "mean_difference": 0.02, "mean_absolute_difference_as_percent_of_the_mean_size": 6.1, "mean_absolute_difference_in_changes_between_members_as_percent_of_their_mean_size": null}, "PBEsol against r²SCAN": {"on_each_member's_sign": {"agree": 2, "disagree": 0}, "on_each_pair's_order": {"agree": 0, "disagree": 0, "too_close_to_tell": 1}, "mean_difference": -0.03, "mean_absolute_difference_as_percent_of_the_mean_size": 9.1, "mean_absolute_difference_in_changes_between_members_as_percent_of_their_mean_size": null}}}]}